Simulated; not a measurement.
{"material": "amorphous Ta₂O₅", "defect": "C in place of O", "method": "These results are calculated by density functional theory, in the hybrid HSE06 unless a key names another functional. The film is modelled by 6 periodic cells, with no surface, which were chosen from 8 for a low energy and a wide gap. First the learned potential PET-MAD-S 1.6 quenched them from the melt at about 70 K/ps, with springs to keep hot anions from pairing. r²SCAN then aged each by keeping whichever of over 100 local disturbances lowered it, and r²SCAN+rVV10 relaxed it to zero stress. Plain r²SCAN then relaxed its atoms once more. Each site is a random O atom of a cell. The film only relaxes about the defect, and isn't melted or annealed with it, so an impurity that was there during growth may be bonded otherwise. Our plane-wave PAW DFT code relaxed each charge at fixed volume and spin, first in r²SCAN (500 eV) from distorted starts and from the neighbouring charges' structures, and then in HSE06 (450 eV) from the best of those, at Γ. Spin–orbit coupling and zero-point motion are left out. Charged cells have Kumagai and Oba's correction, and vertical levels that of Gake et al., both in our own code, with the film's dielectric constants from perturbation theory in r²SCAN, at Γ in one to three of its cells.", "known_error": "In our tests, mostly on vacancies, H and main-group guests in oxides and nitrides, a site's thermodynamic level in HSE06 moved by 0.05 eV in VASP at the same structures (root mean square), by 0.2 in a cell four times as large, and by 0.2 with 60% more starts, which moved a mean of six sites by 0.1. Most hardly moved, and a few by 1 eV or more. Those starts moved HSE06's vertical levels by 0.4 eV, and formation energies in both HSE06 and r²SCAN by 0.2, apart from two sites in Si₃N₄. Where we compared them, HSE06's gaps of such cells lay from about 1.5 eV under measured ones (SiO₂ and AlN) to about 1 over (Nb₂O₅), so whether a level near an edge is in a real film's gap isn't settled.", "check_against_measurements": "In HSE06, eleven vertical levels in amorphous oxides were 0.9 eV from measured absorption, photoemission and detrapping energies (root mean square), which misses our bar of 0.6, though an absorption also has the attraction that these leave out. The error in a change was 1.2 eV, against 2.1 for predicting none. HSE06's thermodynamic levels in two silicate glasses failed against redox potentials in melts: under 80% of pairs were in order, and changes were worse than predicting none. A melt compensates each charge and these cells don't, and the errors follow the defect's charge, by about 1 eV for each unit.", "definitions": "A level is the Fermi level at which two relaxed charges are equal in energy, whatever barrier lies between them. A vertical level keeps the atoms of its first charge, and has no attraction between electron and hole. Each method's edges are its own highest filled and lowest empty levels of the same cell with nothing added. They can be tail states, and they and the film's own traps can lie on the miscoordinated atoms that a fast quench leaves. U is the level at which a charge gains an electron less that at which it loses one. It is given only at sites where every carrier is on or beside the defect, so its mean needn't be the difference of the mean levels. A carrier counts as spread if under about half of it lies in a sphere of 15 atoms' volume. So small a cell can't hold a shallow, hydrogen-like state. A state with no unpaired electron is spin-restricted. Each method has its own state of each charge, which is the lowest that it found, except that one with a spread carrier has to be 0.7 eV lower to count, and one with a carrier trapped elsewhere 0.5 eV. Charges that weren't tried can be lower, as the film itself can trap further carriers. A bond is any contact within 0.45 Å of the covalent radii's sum that no third atom bridges at over 80°. Formation energies have the Fermi level at the method's own valence edge, and exchange atoms with graphite and O₂ molecules. They leave out what the glass itself gained, where undoing the defect shows a gain. An atom's spin or share is that in its Voronoi cell.", "charges_tried": ["+2", "+1", "0", "−1", "−2"], "site": "5 of 6", "place_angstrom": [10.62, 9.77, 4.23], "bonds_of_the_O_that_was_there_in_r2scan": "Ta at 2.06, Ta at 2.11, Ta at 2.23 Å", "the_host_cells_atoms_by_number_of_bonds_in_r2scan": {"O": {"2": 46, "3": 28, "4": 1}, "Ta": {"5": 4, "6": 22, "7": 4}}, "structure_before_relaxing_made_from_the_r2scan_host": {"lattice_angstrom": [[11.188, -0.169, 0.145], [-0.169, 11.082, -0.002], [0.145, -0.003, 11.201]], "positions_angstrom": {"O1": [6.1, 0.51, 3.44], "O2": [3.11, 2.19, 7.35], "O3": [4.38, 4.87, 0.02], "O4": [6.13, 5.09, 5.58], "O5": [0.82, 10.47, 2.0], "O6": [4.6, 9.61, 4.82], "O7": [9.09, 10.78, 1.97], "O8": [0.57, 0.98, 8.39], "O9": [0.73, 4.13, 7.54], "O10": [9.71, 7.68, 3.4], "O11": [3.5, 2.63, 1.59], "O12": [9.59, 8.35, 9.29], "O13": [4.01, 9.97, 1.25], "O14": [8.76, 10.92, 9.41], "O15": [4.6, 9.09, 10.07], "O16": [3.33, 5.51, 2.93], "O17": [3.1, 0.1, 9.02], "O18": [5.71, 1.5, 1.23], "O19": [4.59, 2.23, 10.13], "O20": [6.05, 4.83, 8.09], "O21": [6.39, 0.8, 9.21], "O22": [9.71, 0.14, 6.88], "O23": [9.81, 6.3, 5.38], "O24": [10.11, 3.0, 6.06], "O25": [3.86, 6.84, 5.2], "O26": [0.37, 4.98, 4.87], "O27": [10.15, 3.55, 3.37], "O28": [6.95, 10.17, 12.5], "O29": [2.79, 3.98, 9.33], "O30": [-0.03, 6.55, 7.56], "O31": [8.14, 2.35, 8.05], "O32": [9.14, 8.61, 0.85], "O33": [0.93, 9.66, 8.52], "O34": [7.57, 3.11, 5.21], "O35": [7.09, 9.66, 7.77], "O36": [0.01, 6.6, 10.35], "O37": [0.49, 1.55, 3.14], "O38": [0.89, 6.17, 2.88], "O39": [8.79, 1.08, 3.94], "O40": [1.52, 7.44, 5.15], "O41": [5.89, 5.18, 2.36], "O42": [2.36, 9.25, 3.44], "O43": [8.45, 7.59, 7.0], "O44": [1.82, 1.86, 10.88], "O45": [2.09, 7.64, 9.39], "O46": [1.74, 10.23, 5.74], "O47": [2.69, 7.3, 1.06], "O48": [7.92, 6.28, 9.79], "O49": [4.79, 10.83, 7.16], "O50": [7.19, 0.45, 6.14], "O51": [6.9, 3.79, 10.48], "O52": [0.43, 8.21, 1.3], "O53": [1.65, 4.66, 0.56], "O54": [2.71, 4.32, 5.5], "O55": [5.72, 6.98, 11.16], "O56": [10.16, 5.57, 1.59], "O57": [7.99, 1.14, 0.3], "O58": [3.09, 0.8, 3.71], "O59": [7.5, 2.82, 2.52], "O60": [0.53, 1.07, 5.44], "O61": [8.24, 5.35, 3.58], "O62": [7.25, 9.03, 10.39], "O63": [5.06, 3.07, 3.88], "O64": [3.33, 8.65, 7.23], "O65": [7.87, 9.23, 5.02], "O66": [10.68, -0.37, -0.19], "O67": [5.18, 7.85, 2.11], "O68": [5.91, 7.12, 8.54], "O69": [3.61, 5.64, 7.52], "O70": [5.64, 2.48, 7.24], "O71": [2.04, 9.85, 10.88], "O72": [10.64, 8.9, 6.71], "O73": [8.71, 4.79, 7.34], "O74": [5.92, 7.94, 6.22], "Ta75": [8.67, 10.23, 11.2], "Ta76": [4.54, 1.67, 2.87], "Ta77": [6.48, 2.0, 10.72], "Ta78": [6.83, 4.14, 3.71], "Ta79": [2.9, 3.38, -0.1], "Ta80": [3.0, 8.69, 5.35], "Ta81": [2.57, 3.99, 7.44], "Ta82": [1.21, 0.3, 10.06], "Ta83": [7.77, 7.99, 8.67], "Ta84": [10.18, 5.46, 3.55], "Ta85": [0.65, 6.26, 0.85], "Ta86": [8.11, 0.46, 7.83], "Ta87": [3.06, 9.19, 9.05], "Ta88": [5.53, 8.94, 0.55], "Ta89": [11.35, 10.69, 7.07], "Ta90": [5.21, 6.3, 6.72], "Ta91": [6.24, 5.57, 9.9], "Ta92": [4.51, 6.12, 1.58], "Ta93": [7.18, 3.6, 6.96], "Ta94": [10.26, 9.18, 2.29], "Ta95": [4.57, 1.22, 8.19], "Ta96": [10.3, 2.02, 4.45], "Ta97": [7.61, 0.88, 2.38], "Ta98": [10.47, 4.8, 6.7], "Ta99": [0.14, 7.77, 8.89], "Ta100": [9.44, 8.26, 5.37], "Ta101": [1.36, 0.01, 3.9], "Ta102": [2.2, 5.79, 4.43], "Ta103": [6.16, 9.85, 5.91], "Ta104": [2.3, 9.15, 1.49], "C105": [10.62, 9.77, 4.23]}}, "gap_in_hse06_ev": 4.89, "gap_in_r2scan_ev": 3.77, "levels": [{"charges": "+2/+1", "above_valence_edge_in_hse06_ev": 3.38, "below_conduction_edge_in_hse06_ev": 1.5, "above_valence_edge_in_r2scan_ev": 2.5}, {"charges": "+1/0", "above_valence_edge_in_hse06_ev": 3.32, "below_conduction_edge_in_hse06_ev": 1.57, "above_valence_edge_in_r2scan_ev": 2.52, "notes_on_hse06": ["Here neither charge is the lowest anywhere in the gap."]}, {"charges": "0/−1", "above_valence_edge_in_hse06_ev": 3.3, "below_conduction_edge_in_hse06_ev": 1.59, "above_valence_edge_in_r2scan_ev": 2.33, "notes_on_hse06": ["Here neither charge is the lowest anywhere in the gap."]}, {"charges": "−1/−2", "above_valence_edge_in_hse06_ev": 2.89, "below_conduction_edge_in_hse06_ev": 1.99, "above_valence_edge_in_r2scan_ev": 2.14}, {"charges": "+2/0", "above_valence_edge_in_hse06_ev": 3.35, "below_conduction_edge_in_hse06_ev": 1.54, "above_valence_edge_in_r2scan_ev": 2.51}, {"charges": "+1/−1", "above_valence_edge_in_hse06_ev": 3.31, "below_conduction_edge_in_hse06_ev": 1.58, "above_valence_edge_in_r2scan_ev": 2.43, "notes_on_hse06": ["Here neither charge is the lowest anywhere in the gap."]}, {"charges": "0/−2", "above_valence_edge_in_hse06_ev": 3.1, "below_conduction_edge_in_hse06_ev": 1.79, "above_valence_edge_in_r2scan_ev": 2.24}, {"charges": "+2/−2", "above_valence_edge_in_hse06_ev": 3.23, "below_conduction_edge_in_hse06_ev": 1.66, "above_valence_edge_in_r2scan_ev": 2.37}], "vertical_levels": [{"from_charge": "+2", "to_charge": "+1", "above_valence_edge_in_hse06_ev": 4.52, "below_conduction_edge_in_hse06_ev": 0.37}, {"from_charge": "+1", "to_charge": "+2", "above_valence_edge_in_hse06_ev": 2.1, "below_conduction_edge_in_hse06_ev": 2.79}, {"from_charge": "+1", "to_charge": "0", "above_valence_edge_in_hse06_ev": 4.6, "below_conduction_edge_in_hse06_ev": 0.29}, {"from_charge": "0", "to_charge": "+1", "above_valence_edge_in_hse06_ev": 1.94, "below_conduction_edge_in_hse06_ev": 2.95}, {"from_charge": "−1", "to_charge": "0", "above_valence_edge_in_hse06_ev": 1.18, "below_conduction_edge_in_hse06_ev": 3.71}, {"from_charge": "−1", "to_charge": "−2", "above_valence_edge_in_hse06_ev": 3.92, "below_conduction_edge_in_hse06_ev": 0.97}, {"from_charge": "−2", "to_charge": "−1", "above_valence_edge_in_hse06_ev": 1.9, "below_conduction_edge_in_hse06_ev": 2.99}], "u_by_charge_in_hse06_ev": {"+1": -0.06, "0": -0.02, "−1": -0.41}, "states_in_hse06": [{"charge": "+2", "unpaired_electrons": 0, "carriers": "on or beside the defect", "lowest_of_the_charges_tried_at_fermi_levels": "below 3.23 eV", "formation_energy_in_r2scan_ev": 2.35, "correction_included_in_hse06_ev": 0.18, "bonds_of_the_added_C": "O at 1.25, Ta at 2.32, Ta at 2.36 Å", "new_bonds_between_anions": ["O10–C105 at 1.25 Å"], "other_minima": [{"uncorrected_energy_over_this_in_hse06_ev": 0.81, "unpaired_electrons": 2}], "unpaired_electrons_tried_in_either_method": [0, 2], "starts": {"HSE06": 2, "r²SCAN": 22}, "largest_force_ev_per_angstrom": 0.021, "relaxed_positions_of_atoms_that_moved_over_0.15_angstrom": {"O1": [5.95, 0.62, 3.37], "O5": [1.48, 10.68, 1.86], "O7": [8.98, 11.06, 1.8], "O8": [0.63, 0.86, 8.31], "O9": [0.74, 3.81, 7.79], "O10": [9.69, 9.07, 3.36], "O11": [3.36, 2.69, 1.54], "O13": [4.05, 10.2, 1.01], "O14": [8.91, 10.94, 9.47], "O15": [4.59, 8.88, 10.06], "O18": [5.66, 1.64, 1.2], "O22": [9.75, -0.06, 6.84], "O23": [9.81, 6.86, 4.58], "O24": [10.17, 2.72, 6.03], "O26": [0.09, 5.13, 5.06], "O27": [10.38, 3.32, 3.37], "O29": [2.94, 4.14, 9.33], "O30": [-0.11, 6.31, 7.56], "O32": [9.46, 8.96, 0.65], "O36": [0.01, 6.85, 10.4], "O37": [0.05, 0.84, 2.96], "O39": [8.61, 1.04, 3.93], "O41": [5.88, 5.47, 2.57], "O43": [8.38, 7.4, 7.0], "O44": [1.9, 1.94, 10.64], "O45": [2.06, 7.44, 9.12], "O47": [2.55, 7.15, 0.91], "O52": [0.54, 8.42, 1.5], "O53": [1.47, 4.75, 0.48], "O54": [2.42, 4.31, 5.58], "O55": [5.86, 6.98, 11.41], "O56": [10.09, 5.72, 1.65], "O57": [7.86, 1.23, 0.23], "O58": [3.05, 0.99, 3.8], "O60": [0.51, 0.87, 5.28], "O61": [8.29, 5.18, 3.69], "O63": [4.95, 3.21, 3.8], "O66": [11.02, -0.15, 0.07], "O67": [4.51, 8.08, 2.0], "O71": [2.08, 9.65, 10.79], "O72": [10.7, 8.71, 6.89], "O73": [8.77, 4.71, 7.18], "O74": [5.78, 7.99, 6.35], "Ta75": [8.52, 10.31, 11.19], "Ta76": [4.45, 1.79, 2.81], "Ta79": [2.77, 3.54, -0.09], "Ta80": [3.16, 8.57, 5.36], "Ta82": [1.42, 0.31, 9.95], "Ta84": [10.15, 5.24, 3.47], "Ta85": [0.61, 6.48, 0.87], "Ta87": [3.02, 9.02, 9.08], "Ta89": [11.4, 10.52, 7.02], "Ta94": [10.69, 10.01, 1.8], "Ta96": [10.22, 1.77, 4.39], "Ta97": [7.47, 1.0, 2.31], "Ta98": [10.57, 4.41, 6.86], "Ta99": [0.13, 7.72, 8.7], "Ta100": [9.29, 8.28, 5.55], "Ta101": [1.57, -0.14, 3.88], "Ta104": [2.58, 9.05, 1.49], "C105": [10.67, 9.39, 4.05]}}, {"charge": "+1", "unpaired_electrons": 1, "carriers": "on or beside the defect", "formation_energy_in_r2scan_ev": 4.85, "correction_included_in_hse06_ev": 0.02, "bonds_of_the_added_C": "O at 1.34, Ta at 2.18, Ta at 2.18 Å", "new_bonds_between_anions": ["O10–C105 at 1.34 Å"], "atoms_with_most_spin": [{"atom": "C105", "spin": 0.56}, {"atom": "O10", "spin": 0.14, "from_the_added_atom_angstrom": 1.3, "bonds": "C at 1.34, Ta at 2.02, Ta at 2.14 Å"}], "other_minima": [{"uncorrected_energy_over_this_in_hse06_ev": 0.23, "unpaired_electrons": 1}], "unpaired_electrons_tried_in_either_method": [1, 3], "starts": {"HSE06": 2, "r²SCAN": 20}, "largest_force_ev_per_angstrom": 0.042, "relaxed_positions_of_atoms_that_moved_over_0.15_angstrom": {"O1": [5.99, 0.62, 3.37], "O5": [1.48, 10.61, 1.89], "O6": [4.61, 9.83, 4.79], "O7": [9.0, 11.1, 1.77], "O8": [0.59, 0.81, 8.31], "O9": [0.71, 3.78, 7.77], "O10": [9.69, 9.28, 3.52], "O11": [3.36, 2.66, 1.52], "O13": [4.07, 10.17, 1.02], "O14": [8.91, 10.95, 9.44], "O15": [4.61, 8.87, 10.05], "O22": [9.75, -0.09, 6.77], "O23": [9.74, 6.86, 4.52], "O24": [10.14, 2.73, 6.02], "O25": [3.93, 6.67, 5.1], "O26": [0.07, 5.18, 5.08], "O27": [10.47, 3.3, 3.39], "O29": [2.9, 4.11, 9.31], "O30": [-0.14, 6.28, 7.6], "O32": [9.4, 8.91, 0.79], "O34": [7.39, 3.02, 5.19], "O36": [0.0, 6.86, 10.42], "O37": [0.07, 0.78, 2.99], "O40": [1.67, 7.43, 5.25], "O41": [5.89, 5.46, 2.55], "O42": [2.56, 9.13, 3.48], "O44": [1.86, 1.91, 10.66], "O45": [2.04, 7.42, 9.15], "O46": [1.85, 10.09, 5.74], "O47": [2.57, 7.13, 0.92], "O52": [0.54, 8.38, 1.52], "O53": [1.47, 4.73, 0.48], "O54": [2.4, 4.3, 5.57], "O55": [5.88, 6.95, 11.35], "O57": [7.86, 1.22, 0.19], "O58": [3.06, 0.97, 3.76], "O60": [0.62, 0.95, 5.34], "O61": [8.31, 5.09, 3.69], "O63": [4.94, 3.19, 3.79], "O65": [7.66, 9.17, 5.08], "O66": [10.97, -0.26, 0.07], "O67": [4.57, 8.04, 1.97], "O69": [3.69, 5.52, 7.41], "O71": [2.07, 9.64, 10.81], "O72": [10.73, 8.67, 6.9], "O73": [8.74, 4.71, 7.17], "O74": [5.46, 8.08, 6.29], "Ta79": [2.77, 3.5, -0.1], "Ta80": [3.35, 8.52, 5.41], "Ta82": [1.37, 0.27, 9.95], "Ta84": [10.17, 5.22, 3.47], "Ta85": [0.61, 6.46, 0.86], "Ta87": [3.0, 9.01, 9.11], "Ta89": [11.44, 10.48, 6.98], "Ta94": [10.68, 9.95, 1.89], "Ta96": [10.28, 1.74, 4.41], "Ta97": [7.49, 0.99, 2.28], "Ta98": [10.54, 4.41, 6.86], "Ta99": [0.13, 7.72, 8.7], "Ta101": [1.57, -0.23, 3.94], "Ta104": [2.6, 9.02, 1.53], "C105": [10.84, 9.38, 4.2]}}, {"charge": "0", "unpaired_electrons": 0, "carriers": "on or beside the defect", "formation_energy_in_r2scan_ev": 7.37, "bonds_of_the_added_C": "O at 1.37, Ta at 2.02, Ta at 2.19, Ta at 2.82 Å", "new_bonds_between_anions": ["O10–C105 at 1.37 Å"], "other_minima": [{"uncorrected_energy_over_this_in_hse06_ev": 0.32, "unpaired_electrons": 0}, {"uncorrected_energy_over_this_in_hse06_ev": 1.05, "unpaired_electrons": 2}], "unpaired_electrons_tried_in_either_method": [0, 2], "starts": {"HSE06": 3, "r²SCAN": 25}, "largest_force_ev_per_angstrom": 0.02, "relaxed_positions_of_atoms_that_moved_over_0.15_angstrom": {"O3": [4.27, 4.86, 0.19], "O5": [1.3, 10.67, 1.84], "O7": [9.13, 11.13, 1.68], "O8": [0.59, 0.84, 8.43], "O9": [0.68, 3.87, 7.84], "O10": [9.49, 9.37, 3.47], "O13": [4.07, 10.19, 1.03], "O15": [4.6, 8.9, 10.05], "O23": [9.86, 7.02, 4.45], "O24": [10.18, 2.78, 6.04], "O26": [0.02, 5.24, 5.1], "O27": [10.18, 3.39, 3.5], "O30": [-0.14, 6.36, 7.61], "O32": [9.26, 8.78, 0.79], "O36": [0.04, 6.8, 10.45], "O37": [0.71, 1.68, 3.19], "O38": [0.85, 5.91, 2.93], "O41": [5.87, 5.41, 2.54], "O45": [2.09, 7.43, 9.16], "O47": [2.54, 7.13, 0.96], "O52": [0.49, 8.28, 1.56], "O53": [1.47, 4.64, 0.54], "O54": [2.36, 4.34, 5.63], "O55": [5.9, 6.95, 11.38], "O57": [7.88, 1.21, 0.17], "O60": [0.71, 1.06, 5.53], "O61": [8.21, 5.28, 3.79], "O65": [7.68, 9.27, 5.09], "O66": [10.88, -0.49, -0.05], "O67": [4.56, 8.06, 1.95], "O71": [2.07, 9.59, 10.82], "O73": [8.71, 4.76, 7.19], "O74": [5.82, 7.98, 6.36], "Ta82": [1.37, 0.22, 10.03], "Ta84": [10.07, 5.25, 3.51], "Ta87": [3.03, 9.02, 9.05], "Ta91": [6.4, 5.66, 9.97], "Ta94": [10.61, 9.72, 1.84], "Ta96": [10.4, 1.7, 4.45], "Ta98": [10.51, 4.43, 6.87], "Ta100": [9.4, 8.49, 5.37], "Ta102": [2.07, 5.8, 4.5], "Ta104": [2.57, 9.05, 1.5], "C105": [10.57, 10.02, 4.01]}}, {"charge": "−1", "unpaired_electrons": 1, "carriers": "on or beside the defect", "formation_energy_in_r2scan_ev": 9.71, "correction_included_in_hse06_ev": 0.04, "bonds_of_the_added_C": "Ta at 2.17, Ta at 2.19, Ta at 2.20, Ta at 2.65 Å", "atoms_with_most_spin": [{"atom": "C105", "spin": 0.71}], "unpaired_electrons_tried_in_either_method": [1], "starts": {"HSE06": 1, "r²SCAN": 17}, "largest_force_ev_per_angstrom": 0.014, "relaxed_positions_of_atoms_that_moved_over_0.15_angstrom": {"O8": [0.54, 0.9, 8.26], "O22": [9.68, -0.04, 6.88], "O30": [-0.08, 6.41, 7.67], "O36": [0.04, 6.75, 10.39], "O72": [10.73, 8.65, 6.91], "Ta89": [11.34, 10.53, 6.94], "C105": [10.6, 9.81, 4.49]}}, {"charge": "−2", "unpaired_electrons": 0, "lowest_of_the_charges_tried_at_fermi_levels": "above 3.23 eV", "formation_energy_in_r2scan_ev": 11.84, "correction_included_in_hse06_ev": 0.21, "bonds_of_the_added_C": "Ta at 2.06, Ta at 2.08, Ta at 2.12, Ta at 2.67 Å", "unpaired_electrons_tried_in_either_method": [0], "starts": {"HSE06": 1, "r²SCAN": 8}, "largest_force_ev_per_angstrom": 0.025, "relaxed_positions_of_atoms_that_moved_over_0.15_angstrom": {"O30": [-0.09, 6.41, 7.68], "O36": [0.06, 6.81, 10.41], "O52": [0.47, 8.2, 1.51], "O72": [10.75, 8.67, 6.89], "Ta89": [11.34, 10.56, 6.93], "Ta94": [10.29, 9.26, 2.49], "C105": [10.64, 9.81, 4.47]}}]}